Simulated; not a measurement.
{"formula": "Ce3BeCrS7", "space_group": "P6_3", "property": "surface energy and band edges", "of": {"face": "(0 0 0 1)", "terminations": ["Be, with 3 S at 0.77 Å and 3 S at 2.09 Å beneath it as cut", "S, with Cr at 0.27 Å and 3 Ce at 1.41 Å beneath it as cut"]}, "method": {"name": "r²SCAN on a slab", "program": "dft"}, "notes": ["The cut isn't flat, but goes round some atoms.", "The slab's two sides differ, so its energy and stress are their means, and any pair of numbers is in the order of the terminations.", "The slab is bare and stoichiometric. A learned potential (PET-OMat) chose its cut.", "The remaining notes are on the crystal's structure and ground state.", "r²SCAN leaves the 4f electron of trivalent Ce at the Fermi level, which can make an insulator a metal. A partly filled 4f shell has several states in r²SCAN, and a calculation can end in one that is up to 0.1 eV per atom above the lowest.", "Beside the open 4f shell of trivalent Ce, Eu or Yb, the gap in r²SCAN usually opens at the 4f levels, and was 4 to 8 times too narrow in our tests on five oxides.", "r²SCAN can choose the wrong magnetic order, or give one to a crystal that really has none."], "caution": "Some of these results are doubtful; see the notes after them.", "values": {"mean_surface_energy_J_per_m2": null, "ionisation_energy_eV": null, "electron_affinity_eV": null}, "structure": {"cell": {"a": 10.032, "c": 5.989}, "sites": [["Ce", "6c", 0.1442, 0.3905, 0], ["Be", "2b", "1/3", "2/3", 0.4126], ["Cr", "2a", 0, 0, 0.309], ["S", "2b", "1/3", "2/3", 0.7639], ["S", "6c", 0.0829, 0.2185, 0.5622], ["S", "6c", 0.1093, 0.5889, 0.2836]], "relaxed_in": "r²SCAN", "starting_structure": "a calculated one from the Materials Project", "slab": {"atoms": 72, "thickness_A": 18.0, "surface_cell": {"a": 10.03, "b": 10.03, "gamma": 120.0}}}, "ground_state": {"method": "r²SCAN", "program": "dft", "energy_above_hull_meV_per_atom": 23, "magnetic_order": "ferrimagnetic", "kind_of_order_is_decided_in_this_method": false}, "notes_on_the_results": {"notes": ["Those differ slightly, which adds to the error of any difference between the runs, and can by itself fail a check.", "As cut, the slab seems to have an electric field inside, from a polar cut or from charge that passes between its sides, and it wasn't relaxed. Another termination of this face needn't have one. Such a field tilts a slab's levels, and makes its energy depend on its thickness. So its figures are unreliable, and none is given as a value.", "The cut breaks 6.9 Ce–S (2.96 to 3.03 Å), 3.4 Cr–S (2.42 Å) and 2.3 Be–S (2.10 to 2.11 Å) bonds per nm², besides 3.4 Ce–S (3.70 Å) and 1.1 Cr–Cr (3.00 Å) contacts, for the two new faces together.", "The remaining notes are on the crystal's structure and ground state.", "The magnetic order is undecided, since the lowest states are too close to rank with confidence.", "In its magnetic order, a distortion shifts atoms by up to 0.01 Å, which is averaged out in the structure that is given."], "on_the_method": {"known_error": "None applies, since it gives no value."}}, "run_times": {"this_property": ["The learned potential PET-OMat, first guess at the structure, which DFT may not use (24 atoms): 11 s on 4 vCPUs (AMD EPYC).", "The learned potential PET-OMat, screening and relaxations of candidate slabs, 5 runs: from 73 s (at most 96 atoms, 1 face) to 4.8 min (at most 96 atoms, 12 faces) on 16 vCPUs, summing to 13 min.", "r²SCAN single point, 20 runs (spin-polarised): from 81 s (24 atoms, 60 k-points) to 26 min (144 atoms, 9 k-points, cell with vacuum) on 16 vCPUs, summing to 2.7 h.", "r²SCAN single point, 8 runs (spin-polarised): from 9.3 min (48 atoms, 240 k-points) to 71 min (144 atoms, 30 k-points, cell with vacuum) on 32 vCPUs, summing to 4.4 h.", "r²SCAN relaxation in a fixed cell, 9 runs (spin-polarised, cell with vacuum): from 3.8 min (48 atoms, 12 k-points, 8 steps) to 41 min (72 atoms, 8 k-points, 12 steps) on 16 vCPUs, summing to 2.1 h.", "r²SCAN relaxation in a fixed cell, 3 runs (16 k-points, spin-polarised, cell with vacuum): from 17 min (96 atoms, 6 steps) to 83 min (144 atoms, 14 steps) on 32 vCPUs, summing to 2.0 h.", "r²SCAN single point with band energies, 2 runs (30 k-points, bands at 14 k-points, spin-polarised, cell with vacuum): 31 min (120 atoms) and 34 min (144 atoms) on 32 vCPUs (AMD EPYC).", "r²SCAN single point with band energies, 2 runs (bands at 22 k-points, spin-polarised, cell with vacuum): 10 min (72 atoms, 15 k-points) and 14 min (96 atoms, 10 k-points) on 16 vCPUs (AMD EPYC).", "HSE06 single point with band energies, with its SCF unconverged, 2 runs (24 atoms, 16 k-points, bands at 3 k-points, spin-polarised): 2.0 to 2.8 min each on 16 vCPUs (AMD EPYC).", "PBEsol+U single point, with its SCF unconverged, 2 runs (24 atoms, 9 k-points, spin-polarised): 6.6 to 8.8 min each on 4 vCPUs (AMD EPYC).", "PBEsol+U single point (24 atoms, 9 k-points, spin-polarised): 9.2 min on 16 vCPUs (AMD EPYC).", "PBEsol+U single point (24 atoms, 9 k-points, spin-polarised): 37 s on 4 vCPUs (AMD EPYC).", "PBEsol+U search for the lowest filling of the orbitals (24 atoms, 9 k-points, spin-polarised, light settings): 7.9 min on 4 vCPUs (AMD EPYC).", "HSE06 single point with band energies (24 atoms, 16 k-points, bands at 3 k-points, spin-polarised): 22 min on 32 vCPUs (AMD EPYC).", "r²SCAN single point with band energies (24 atoms, 16 k-points, bands at 1 k-point, spin-polarised): 11 min on 4 vCPUs (AMD EPYC).", "r²SCAN single point with band energies (24 atoms, 36 k-points, bands at 1 k-point, spin-polarised): 6.3 min on 16 vCPUs (AMD EPYC).", "HSE06 single point, with its SCF unconverged, 4 runs (72 atoms, spin-polarised, cell with vacuum): from 33 min (3 k-points) to 56 min (4 k-points) on 32 vCPUs (Intel Xeon), summing to 3.0 h.", "HSE06 single point, with its SCF unconverged, 2 runs (48 atoms, 6 k-points, spin-polarised, cell with vacuum): 18 to 25 min each on 16 vCPUs (AMD EPYC).", "r²SCAN relaxation in a fixed cell, with its SCF unconverged, 2 runs (72 atoms, 28 k-points, spin-polarised, cell with vacuum): 2.8 to 4.3 h each on 16 vCPUs (AMD EPYC).", "r²SCAN relaxation in a fixed cell, out of memory (72 atoms, 28 k-points, spin-polarised, cell with vacuum): 6 s on 32 vCPUs (Intel Xeon).", "r²SCAN single point, with its SCF unconverged, 3 runs (spin-polarised): from 15 min (24 atoms, 396 k-points) to 68 min (72 atoms, 36 k-points, cell with vacuum) on 16 vCPUs (AMD EPYC), summing to 98 min.", "r²SCAN single point, 3 runs (spin-polarised): from 25 min (24 atoms, 396 k-points) to 2.2 h (72 atoms, 9 k-points, cell with vacuum) on 32 vCPUs (AMD EPYC), summing to 4.5 h.", "r²SCAN single point (24 atoms, 54 k-points, spin-polarised): 9.3 min on 16 vCPUs (AMD EPYC).", "Together these used 740 vCPU-hours.", "These runs were for 7 cuts of its faces together."]}}